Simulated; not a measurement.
{"formula": "MnSc2VO6", "space_group": "P1", "property": "dielectric response", "method": {"name": "r²SCAN+U (U = 1.7 eV on Mn and 1 eV on V) finite displacements for the vibrations and the Born charges, by forces and Berry phases, and HSE06 perturbation theory for the electronic permittivity, at 0 K, in its magnetic order", "program": "dft", "known_error": "In our tests of this method on magnetic insulators in which HSE06 gave a value, most of them with a U, the electronic permittivity was typically 5% from the measured one (12 crystals, whose mean errors reached 10%), and the static one typically 7% (15, many measured at room temperature, whose mean errors reached 21%)."}, "notes": ["Perturbation theory here doesn't take r²SCAN with spin, so the electronic permittivity is HSE06's, on the same structure.", "The indices and the reflectance, at normal incidence, hold well below the gap and above the vibrations, and the polarisability is by Clausius and Mossotti's relation. A single permittivity is a mean over directions, and the single index and the reflectance follow from the mean electronic permittivity. The principal indices are listed lowest first, and the birefringence is their spread.", "Tensors have x along a and y in the plane of a and b, and a Born tensor is that of the atom at its site's listed position, with a row for each direction of the field. An element's sites are numbered in the structure's order.", "The listed frequencies are harmonic, at Γ and transverse, with each degenerate set given once. Stability away from Γ wasn't calculated.", "The static permittivity is for a cell that keeps its shape, so it leaves out any part from a piezoelectric strain.", "The remaining notes are on the crystal's structure and ground state.", "In our tests on oxides, the gap in r²SCAN with a U missed measured ones by 0.5 eV on average, and was about as often too wide as too narrow.", "r²SCAN+U can choose the wrong magnetic order, or give one to a crystal that really has none."], "caution": "Some of these results are doubtful; see the notes after them.", "structure": {"cell": {"a": 5.204, "b": 5.241, "c": 5.567, "alpha": 61.95, "beta": 62.65, "gamma": 60.47}, "sites": [["Mn", "1a", 0, 0, 0], ["Sc", "1a", 0.2139, 0.2097, 0.3533], ["Sc", "1a", 0.7119, 0.7239, 0.8461], ["V", "1a", 0.5074, 0.5161, 0.4639], ["O", "1a", 0.1297, 0.788, 0.6538], ["O", "1a", 0.3194, 0.6021, 0.1805], ["O", "1a", 0.4046, 0.1402, 0.659], ["O", "1a", 0.5982, 0.9034, 0.1695], ["O", "1a", 0.7659, 0.4277, 0.6476], ["O", "1a", 0.8923, 0.3235, 0.1731]], "relaxed_in": "r²SCAN+U (U = 1.7 eV on Mn and 1 eV on V)", "starting_structure": "a calculated one from the Alexandria database"}, "values": {"static_permittivity": 20.8, "electronic_permittivity": 4.9, "ionic_permittivity": 15.9, "refractive_index": 2.21, "principal_refractive_indices": [2.149, 2.189, 2.3], "birefringence": 0.151, "reflectance_below_the_gap": 0.143, "electronic_polarisability_Å3_per_formula_unit": 15.0, "static_permittivity_tensor": [[21.8, 0.1, 2.6], [0.1, 19.3, 0.5], [2.6, 0.5, 21.4]], "electronic_permittivity_tensor": [[5.11, -0.15, 0.25], [-0.15, 4.83, -0.03], [0.25, -0.03, 4.76]], "born_charges_e": [{"site": "Mn", "mean": 2.45, "tensor": [[2.58, -0.16, -0.06], [0.2, 2.48, -0.02], [-0.08, 0.05, 2.3]]}, {"site": "Sc1", "mean": 3.92, "tensor": [[4.5, 0.12, -0.03], [-0.1, 4.39, -0.03], [0.29, -0.03, 2.87]]}, {"site": "Sc2", "mean": 4.16, "tensor": [[4.0, 0.2, 0.13], [-0.46, 3.81, -0.06], [-0.11, 0, 4.67]]}, {"site": "V", "mean": 4.98, "tensor": [[5.69, -0.08, 0.62], [-0.18, 4.59, 0.01], [0.66, -0.03, 4.67]]}, {"site": "O1", "mean": -2.57, "tensor": [[-2.58, 0.27, 0.79], [0.49, -2.79, -0.62], [1.0, -0.58, -2.33]]}, {"site": "O2", "mean": -2.65, "tensor": [[-3.21, -0.4, -0.37], [-0.43, -2.08, 0.4], [-0.51, 0.47, -2.67]]}, {"site": "O3", "mean": -2.57, "tensor": [[-2.68, -0.42, 0], [-0.33, -2.75, 0.99], [-0.19, 1.01, -2.26]]}, {"site": "O4", "mean": -2.48, "tensor": [[-2.01, -0.14, 0.48], [-0.13, -2.85, -0.16], [0.59, -0.07, -2.59]]}, {"site": "O5", "mean": -2.68, "tensor": [[-3.62, 0.02, -1.18], [0.44, -2.19, -0.14], [-1.17, -0.43, -2.22]]}, {"site": "O6", "mean": -2.57, "tensor": [[-2.65, 0.6, -0.39], [0.5, -2.61, -0.36], [-0.49, -0.39, -2.45]]}], "infrared_active_frequencies_cm-1": [158, 201, 214, 229, 244, 253, 270, 276, 287, 306, 321, 351, 353, 372, 393, 408, 420, 426, 438, 452, 477, 508, 523, 553, 563, 625, 657], "permittivity_that_each_adds": [0.35, 1.04, 0.83, 0.5, 0.13, 0.2, 1.76, 1.07, 1.31, 0.71, 1.97, 0.29, 0.25, 0.43, 0.75, 1.12, 0.7, 0.58, 0.67, 0.17, 0.3, 0.26, 0.41, 0.01, 0.02, 0.05, 0.03], "other_optical_frequencies_cm-1": [], "highest_polar_longitudinal_frequency_cm-1": 775}, "ground_state": {"method": "r²SCAN+U", "program": "dft", "energy_above_hull_meV_per_atom": 46, "magnetic_order": "antiferromagnetic"}, "notes_on_the_results": {"notes": ["Of the 15.9 that the ions add to the mean permittivity, 1.97 comes from the vibration at 321 cm⁻¹ (kinetic energy 78% O and 15% Sc), 1.76 from that at 270 cm⁻¹ (56% O and 41% Sc) and 1.31 from that at 287 cm⁻¹ (65% O and 30% Sc). The lowest vibration that adds 0.1 or more is at 158 cm⁻¹ (61% Mn, 17% Sc and 13% O), and adds 0.35. The polar vibrations' mean frequency, weighted by what each adds and taken over inverse squares, is 291 cm⁻¹.", "The lowest optical vibration's kinetic energy is 61% Mn, 17% Sc and 13% O, and the highest one's 98% O.", "Where the gap without exact exchange is narrow or closed, as it is here, HSE06's electronic permittivity can be far off.", "For comparison, the crystal was relaxed again and calculated wholly in PBEsol, with a U of 3.9 eV on Mn and 2.4 eV on V. Its volume there is 0.7% smaller. Its gap on the k-mesh is then 1.31 eV. That gives a mean electronic permittivity of 5.94 and a static one of 22.5, with the lowest vibration at 154 cm⁻¹. That relaxation, and any run in PBEsol with phonons or Berry phases, count in this record's times, but not in its values."]}, "run_times": {"this_property": ["r²SCAN+U finite-difference Γ-point phonons with their ground state (20 atoms, 96 k-points, spin-polarised): 31 min on 16 vCPUs (Intel Xeon).", "r²SCAN+U single point with Berry-phase polarisation, 61 runs (20 atoms, 245 k-points, spin-polarised): 49 s to 3.0 min each on 16 vCPUs, summing to 1.8 h.", "HSE06 single point (20 atoms, 36 k-points, spin-polarised): 11 min on 16 vCPUs (Intel Xeon).", "HSE06 DFPT permittivity and Born charges with their ground state (20 atoms, 36 k-points, further k-points of its own for the field's response, spin-polarised): 13 min on 32 vCPUs (Intel Xeon).", "PBEsol+U single point, 4 runs (20 atoms, spin-polarised): from 11 s (24 k-points, light settings) to 24 s (48 k-points) on 4 vCPUs (AMD EPYC), summing to 76 s.", "PBEsol+U single point (20 atoms, 168 k-points, spin-polarised): 26 s on 16 vCPUs (AMD EPYC).", "PBEsol+U search for the lowest filling of the orbitals, 2 runs (20 atoms, 12 k-points, spin-polarised, light settings): 9 to 40 s each on 4 vCPUs (AMD EPYC).", "PBEsol+U relaxation (20 atoms, 48 k-points, spin-polarised, 7 steps): 19 s on 16 vCPUs (AMD EPYC).", "PBEsol+U single point with band energies, 3 runs (20 atoms, 168 k-points, spin-polarised): from 21 s (bands at 15 k-points) to 41 s (bands at 156 k-points) on 16 vCPUs (AMD EPYC), summing to 92 s.", "PBEsol+U DFPT Γ-point phonons, permittivity and Born charges with their ground state (20 atoms, 96 k-points, further k-points of its own for the field's response, spin-polarised): 5.5 min on 16 vCPUs (Intel Xeon).", "Together these used 50 vCPU-hours."]}}